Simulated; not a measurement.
{"formula": "VP2", "space_group": "C2/m", "property": "surface energy and work function", "of": {"face": "(2 0 -1)", "termination": "P, with P at 0.23 Å and V at 0.77 Å beneath it as cut"}, "method": {"name": "r²SCAN on a slab", "program": "dft", "known_error": "In our r²SCAN tests, work functions were 0.2 eV too low on average and up to 0.7 (37 faces of 16 crystals), and five elements' mean surface energies within 21% of measurement; compounds' are untested."}, "notes": ["The surface stress is rough: in our test on one face of a metal, it went from 0.8 to 1.9 N/m with the mesh and the thickness.", "The slab is bare and stoichiometric. A learned potential (PET-OMat) chose its cut and starting positions, from which r²SCAN relaxed it. A reconstruction may have been missed, and no other thickness was tried."], "values": {"surface_energy_J_per_m2": 1.46, "work_function_eV": 5.0, "tensile_surface_stress_averaged_over_directions_N_per_m": -0.1, "outer_atoms_move_out_from_slab_middle_A": {"P": -0.06}}, "structure": {"cell": {"a": 8.41, "b": 3.111, "c": 7.157, "beta": 119.19}, "sites": [["V", "4i", 0.1564, 0, 0.1983], ["P", "4i", 0.1428, 0, 0.5302], ["P", "4i", 0.3992, 0, 0.0968]], "relaxed_in": "r²SCAN", "starting_structure": "a calculated one from the Materials Project", "slab": {"atoms": 24, "thickness_A": 16.7, "surface_cell": {"a": 3.11, "b": 6.48, "gamma": 76.1}}}, "ground_state": {"method": "r²SCAN", "program": "dft", "energy_above_hull_meV_per_atom": 0, "magnetic_order": "none"}, "notes_on_the_results": {"notes": ["The cut breaks 10.2 V–P (2.48 Å) and 5.1 P–P (2.22 Å) bonds per nm², besides 10.2 P–P (2.69 Å) contacts, for the two new faces together."]}, "run_times": {"this_property": ["The learned potential PET-OMat, first guess at the structure, which DFT may not use (6 atoms): 10 s on 4 vCPUs (AMD EPYC).", "The learned potential PET-OMat, screening and relaxations of candidate slabs, 3 runs (at most 112 atoms): from 44 s (1 face) to 2.8 min (13 faces) on 16 vCPUs (AMD EPYC), summing to 4.3 min.", "r²SCAN relaxation in a fixed cell, 3 runs (cell with vacuum): from 13 s (12 atoms, 144 k-points, 6 steps) to 28 s (24 atoms, 72 k-points, 6 steps) on 16 vCPUs (AMD EPYC), summing to 63 s.", "r²SCAN single point, 6 runs: from 10 s (6 atoms, 2,592 k-points) to 34 s (24 atoms, 162 k-points, cell with vacuum) on 16 vCPUs (AMD EPYC), summing to 1.8 min.", "Together these used 1.9 vCPU-hours.", "These runs were for 3 cuts of its faces together."]}}